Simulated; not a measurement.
{"formula": "Tl2U3O8(IO3)4", "space_group": "P-1", "property": "refractive index and optical absorption", "method": {"name": "r²SCAN by independent particles, moved to HSE06's gap, without excitons, local fields, phonons or spin–orbit coupling", "program": "dft", "known_error": "In our tests on 54 crystals with direct gaps over 1.2 eV, it missed the refractive index measured below the gap by 3% on average, while Abbe numbers were about a quarter too high, and absorption near the edge was often only half the measured."}, "notes": ["The onsets share the error of HSE06's gap.", "In our tests on five halides of Tl or Pb, HSE06's gap with the coupling was 0.4 to 1.0 eV narrower than the measured one.", "Coordinates of k are in the reciprocal axes of the conventional cell.", "The remaining notes are on the crystal's structure and ground state.", "Where empty 5f levels set the gap, that in r²SCAN can be far narrower than a hybrid functional's, and we haven't tested it against measurement.", "With spin–orbit coupling a gap in r²SCAN is usually too narrow, so it needn't be nearer the real one than the gap without."], "caution": "Some of these results are doubtful; see the notes after them.", "values": {"refractive_index_at_long_wavelengths": 1.98, "electronic_permittivity": 3.94, "refractive_index_at_589_nm": 2.04, "refractive_index_at_589_nm_by_polarisation": {"nearly perpendicular to the ab plane": 1.94, "at 24° from a": 2.07, "at 26° from b": 2.1}, "birefringence_at_long_wavelengths": 0.153, "birefringence_at_589_nm": 0.155, "abbe_number": 25, "onset_of_direct_absorption_at_1_per_μm_eV": 3.72, "onset_above_band_gap_eV": 0.04, "onset_of_direct_absorption_at_10_per_μm_eV": 4.47, "direct_absorption_at_589_nm_per_μm": 0, "efficiency_of_an_ideal_solar_cell_0.5_μm_thick_by_direct_absorption_percent": 0.5}, "structure": {"cell": {"a": 7.073, "b": 8.039, "c": 9.109, "alpha": 91.47, "beta": 105.33, "gamma": 91.61}, "sites": [["Tl", "2i", 0.2485, 0.5918, 0.8409], ["U", "1a", 0, 0, 0], ["U", "2i", 0.4482, 0.0784, 0.8049], ["I", "2i", 0.1248, 0.7996, 0.3798], ["I", "2i", 0.293, 0.3495, 0.4366], ["O", "2i", 0.0437, 0.287, 0.4403], ["O", "2i", 0.0517, 0.2097, 0.0769], ["O", "2i", 0.0898, 0.5997, 0.2836], ["O", "2i", 0.1053, 0.1032, 0.7086], ["O", "2i", 0.2291, 0.9078, 0.2383], ["O", "2i", 0.3093, 0.9862, 0.986], ["O", "2i", 0.3489, 0.5224, 0.5741], ["O", "2i", 0.4253, 0.1874, 0.5549], ["O", "2i", 0.4266, 0.8683, 0.7246], ["O", "2i", 0.4647, 0.2917, 0.876]], "relaxed_in": "r²SCAN", "starting_structure": "a measured one from the Crystallography Open Database"}, "ground_state": {"method": "r²SCAN", "program": "dft", "energy_above_hull_meV_per_atom": 0, "magnetic_order": "none"}, "notes_on_the_results": {"notes": ["Every transition is moved up by 1.51 eV, which makes the least direct gap 3.68 eV, as in HSE06. That is also its band gap.", "The transition across r²SCAN's least direct gap, at the zone-boundary point k = (−0.5, 0.5, 0.5), is forbidden or nearly so: its Kane energy 2|p|²/m is under 0.01 eV. The first transition at that point whose mean Kane energy is 1 eV or more lies 2.55 eV higher.", "Some polarisation reaches 1 per μm at 3.70 eV, and at 4.28 eV all of them do, a spread of 0.57 eV. The first polarisation lies at 5° from a and the last at 40° from b, 82° apart.", "Up to 11 eV, the mean ε₂, smoothed by 0.1 eV, has peaks of 0.37 at 3.9 eV, 2.1 at 4.7 eV, 4.2 at 6.7 eV and 4.5 at 8.8 eV.", "Local fields, which are strong in a molecule or a molecular ion, would lower the index most along its bonds, and can halve the birefringence. With an empty 5f shell, the real absorption can begin far under HSE06's gap. UO₃'s begins about 1 eV under it (Wei et al., Chem. Sci. 16, 6744, 2025), and uranyl salts absorb from 2.5 eV (Skrodzki et al., Sci. Rep. 8, 11629, 2018), though our HSE06 gives UO₂F₂ a gap of 5.0 eV. If p, d or f levels of Tl, uranium and I form a band edge, spin–orbit coupling mixes them, which can brighten a weak or forbidden transition, though not one that parity forbids, and can shrink the spread between polarisations. r²SCAN misplaces the f levels of uranium, so the transitions from or to them are unreliable.", "Spin–orbit coupling, which is left out, narrows the least direct gap by 0.34 eV, and may move the onsets by as much.", "A uranyl group also absorbs light from about 2.5 eV (Skrodzki et al., 2018, Sci. Rep. 8, 11629), by an excitation within the group, which a band gap leaves out."]}, "run_times": {"this_property": ["HSE06 single point with band energies (29 atoms, 24 k-points, bands at 6 k-points): 5.9 min on 32 vCPUs (AMD EPYC).", "r²SCAN single point with independent-particle optics, 2 runs (29 atoms, 36 k-points): 41 s (1 k-point for the optics, 80 empty bands) and 9.9 min (136 empty bands, k·p interpolation between the k-points) on 16 vCPUs (AMD EPYC).", "Together these used 6.0 vCPU-hours."]}}